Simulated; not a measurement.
{"material": "amorphous Al₀.₆Ti₀.₄O₁.₇ on monolayer MoTe₂", "family": "amorphous insulators on monolayer channels", "design": {"channel": "MoTe2", "host": "Al", "guest": "Ti", "share": 0.4, "nitrogen": 0}, "what": "one cell of amorphous Al₀.₆Ti₀.₄O₁.₇", "formula": "Al26Ti17O73", "method": "Quenched from the melt with the learned potential PET-MAD, which also gave the vibrations, and relaxed with its cell in r²SCAN (our DFT code). The gap with vibrations is from one snapshot, so its difference from the gap at rest is noisy. A gap is at Γ. It passes over one filled level for every 20 anions, and up to as many empty ones that are spread over fewer than ten atoms. The optical permittivity is from r²SCAN in VASP.", "check_against_measurements": {"summary": "This method failed its check, against 20 barriers for holes by photoemission on MoS₂ and WS₂ of one or more layers. A change of insulator was 1.31 eV off (root mean square), where 0.5 was allowed and predicting no change gives 1.28. The values were 1.0 eV off, and the worst, one each of TiO₂ and ZnO, 2.5 eV. Three changes of channel on silica were 0.95 eV off, against 0.57. Six conduction edges by internal photoemission were from 0.4 eV too low to 1.4 eV too high. These figures are from before hydrogen was tethered to the anions in the melt. The channel's gap, which the barrier for electrons subtracts, is unchecked, as are the density, the permittivity and the bonds.", "properties": {}}, "caveats": ["By our own rule, a cell is partly crystallised if its cations' strongest Bragg peak is over half a perfect crystal's. Glassy ones have 0.15 to 0.4 of it, and some lie between.", "The hybrid's gaps of these glasses can miss those of real films by about 2 eV either way. Silica's is 9.9 eV against a measured 8.9 (Afanas'ev and Stesmans, 2000)."], "quench_ps": 13.8, "partly_crystallised": false, "density_g_cm3": 3.105, "optical_permittivity_zz": 3.465, "gap_ev": {"r2scan": 3.792, "hse06": 5.082, "dielectric_dependent_pbe0": 6.249, "dielectric_dependent_pbe0_with_vibrations": 5.846}, "cations": {"Al": {"anions_around": 4.538, "median_bond_angstrom": 1.807}, "Ti": {"anions_around": 5.353, "median_bond_angstrom": 1.953}}, "largest_force_left_ev_angstrom": 0.048, "structure_from_learned_potential": {"lattice_angstrom": [[11.337, 0.0, 0.0], [0.0, 11.337, 0.0], [0.0, 0.0, 11.337]], "sites_fractional": [["O", 0.4053, 0.4881, 0.4822], ["O", 0.7359, 0.7007, 0.8016], ["O", 0.2439, 0.0727, 0.2264], ["O", 0.7912, 0.7511, 0.5004], ["Al", 0.7511, 0.027, 0.5837], ["Al", 0.1564, 0.3932, 0.2955], ["Al", 0.2013, 0.7437, 0.6742], ["Al", 0.6715, 0.5798, 0.8916], ["O", 0.5998, 0.0996, 0.5703], ["O", 0.4225, 0.0373, 0.8393], ["O", 0.8906, 0.8419, 0.0593], ["Al", 0.6873, 0.0898, 0.0633], ["O", 0.5398, 0.6676, 0.5991], ["O", 0.0727, 0.4544, 0.8322], ["Al", 0.2669, 0.8539, 0.925], ["Ti", 0.2047, 0.4571, 0.6986], ["Al", 0.1221, 0.5973, 0.9064], ["O", 0.3992, 0.6843, 0.3781], ["O", 0.2226, 0.2893, 0.7118], ["Al", 0.7864, 0.0093, 0.8619], ["O", 0.7194, 0.9802, 0.4254], ["Al", 0.1471, 0.059, 0.0974], ["O", 0.8713, 0.8615, 0.3181], ["Al", 0.0876, 0.5925, 0.1933], ["O", 0.6634, 0.7528, 0.2467], ["O", 0.0257, 0.4486, 0.2298], ["Al", 0.4386, 0.7624, 0.5159], ["O", 0.8545, 0.2765, 0.2823], ["O", 0.7597, 0.5726, 0.3451], ["O", 0.1979, 0.5439, 0.317], ["O", 0.1849, 0.6185, 0.7597], ["O", 0.0371, 0.9883, 0.1851], ["O", 0.0188, 0.2274, 0.5905], ["Al", 0.8937, 0.2124, 0.6851], ["O", 0.1781, 0.0852, 0.4883], ["O", 0.6833, 0.8879, 0.6484], ["O", 0.4603, 0.6474, 0.1416], ["O", 0.5973, 0.4433, 0.9754], ["O", 0.1007, 0.2722, 0.3705], ["Al", 0.7224, 0.4379, 0.6712], ["Ti", 0.4905, 0.747, 0.2633], ["Ti", 0.9752, 0.8157, 0.473], ["O", 0.1323, 0.5202, 0.0494], ["Ti", 0.9539, 0.2651, 0.4385], ["O", 0.833, 0.0948, 0.983], ["O", 0.9563, 0.0934, 0.3777], ["O", 0.7357, 0.6595, 0.0194], ["O", 0.881, 0.889, 0.8314], ["Ti", 0.7712, 0.6267, 0.1848], ["O", 0.6078, 0.4948, 0.7589], ["Ti", 0.2259, 0.3771, 0.0345], ["Al", 0.5371, 0.9855, 0.4821], ["Ti", 0.3995, 0.6608, 0.9964], ["O", 0.7728, 0.5685, 0.6079], ["O", 0.0834, 0.1921, 0.0569], ["O", 0.5571, 0.8327, 0.4236], ["O", 0.9254, 0.6512, 0.1903], ["O", 0.0899, 0.8864, 0.3907], ["Ti", 0.8571, 0.5698, 0.4648], ["Al", 0.2803, 0.583, 0.4466], ["O", 0.9868, 0.6742, 0.9079], ["Ti", 0.4779, 0.4408, 0.8686], ["O", 0.4622, 0.0544, 0.3644], ["Al", 0.7111, 0.2292, 0.2441], ["O", 0.8454, 0.3595, 0.7045], ["O", 0.7979, 0.4686, 0.8944], ["O", 0.4094, 0.8751, 0.2179], ["O", 0.2908, 0.708, 0.5549], ["Ti", 0.9817, 0.9334, 0.7039], ["O", 0.3484, 0.4823, 0.9693], ["O", 0.6779, 0.2477, 0.0888], ["O", 0.2695, 0.8551, 0.7643], ["Al", 0.6482, 0.2353, 0.5037], ["Al", 0.7353, 0.3817, 0.019], ["O", 0.6182, 0.2497, 0.3573], ["O", 0.1999, 0.9703, 0.9883], ["Al", 0.9275, 0.3955, 0.8393], ["O", 0.0763, 0.0505, 0.7229], ["O", 0.1851, 0.4927, 0.5524], ["O", 0.3777, 0.4788, 0.7173], ["O", 0.8937, 0.329, 0.0339], ["Al", 0.8349, 0.0175, 0.3208], ["Al", 0.7152, 0.8226, 0.3818], ["Ti", 0.6945, 0.7314, 0.6453], ["Al", 0.1579, 0.1568, 0.63], ["Al", 0.3641, 0.9678, 0.708], ["Al", 0.4974, 0.9728, 0.959], ["O", 0.4331, 0.9092, 0.5831], ["O", 0.9016, 0.9494, 0.566], ["O", 0.8014, 0.1928, 0.5368], ["Ti", 0.3431, 0.2001, 0.8087], ["Al", 0.9004, 0.382, 0.1816], ["O", 0.2391, 0.7042, 0.9584], ["O", 0.5105, 0.6285, 0.8929], ["Ti", 0.8568, 0.7499, 0.9328], ["O", 0.4192, 0.8382, 0.9696], ["O", 0.9581, 0.2384, 0.8334], ["O", 0.2548, 0.3494, 0.1813], ["O", 0.0611, 0.8056, 0.6335], ["O", 0.9127, 0.4171, 0.4672], ["Al", 0.9522, 0.1948, 0.9808], ["Ti", 0.4947, 0.4978, 0.6041], ["O", 0.2998, 0.1007, 0.6761], ["O", 0.1196, 0.7449, 0.1761], ["O", 0.2802, 0.2494, 0.9453], ["Ti", 0.116, 0.0484, 0.3555], ["O", 0.7689, 0.4644, 0.1501], ["O", 0.6517, 0.9878, 0.9373], ["Ti", 0.9907, 0.8328, 0.1859], ["Ti", 0.4066, 0.0325, 0.2243], ["O", 0.9935, 0.6625, 0.4422], ["O", 0.7434, 0.0726, 0.2098], ["O", 0.8103, 0.0818, 0.7276], ["O", 0.615, 0.3719, 0.5761], ["O", 0.4747, 0.2879, 0.8141], ["O", 0.5138, 0.0576, 0.0928]]}, "structure_after_r2scan": {"lattice_angstrom": [[10.987, -0.125, 0.041], [-0.125, 11.39, -0.055], [0.041, -0.055, 11.466]], "sites_fractional": [["O", 0.4032, 0.4823, 0.489], ["O", 0.737, 0.6981, 0.8028], ["O", 0.2487, 0.0829, 0.2242], ["O", 0.7947, 0.7505, 0.4981], ["Al", 0.7506, 0.0257, 0.587], ["Al", 0.1549, 0.3937, 0.2896], ["Al", 0.1971, 0.741, 0.6772], ["Al", 0.6691, 0.5739, 0.8886], ["O", 0.5958, 0.095, 0.5731], ["O", 0.4295, 0.0387, 0.8356], ["O", 0.8917, 0.8418, 0.0604], ["Al", 0.6909, 0.0843, 0.0664], ["O", 0.541, 0.664, 0.5998], ["O", 0.0817, 0.4446, 0.855], ["Al", 0.2686, 0.8574, 0.9226], ["Ti", 0.2011, 0.4552, 0.7034], ["Al", 0.123, 0.5972, 0.9135], ["O", 0.3961, 0.6754, 0.3811], ["O", 0.2243, 0.2872, 0.7135], ["Al", 0.7969, 0.0112, 0.8652], ["O", 0.7152, 0.9776, 0.4292], ["Al", 0.1549, 0.0675, 0.0949], ["O", 0.8696, 0.8644, 0.3166], ["Al", 0.085, 0.5969, 0.2013], ["O", 0.6604, 0.7501, 0.2461], ["O", 0.0181, 0.4526, 0.2372], ["Al", 0.4379, 0.7567, 0.5168], ["O", 0.8474, 0.2774, 0.2861], ["O", 0.7575, 0.5719, 0.345], ["O", 0.1985, 0.5414, 0.3211], ["O", 0.172, 0.6166, 0.7608], ["O", 0.0366, 0.9988, 0.1777], ["O", 0.0224, 0.2299, 0.589], ["Al", 0.8957, 0.2168, 0.6869], ["O", 0.1858, 0.0938, 0.4847], ["O", 0.686, 0.8838, 0.6497], ["O", 0.4545, 0.6426, 0.14], ["O", 0.5796, 0.4235, 0.9759], ["O", 0.1016, 0.2695, 0.3626], ["Al", 0.7276, 0.4392, 0.6695], ["Ti", 0.482, 0.7406, 0.2629], ["Ti", 0.9801, 0.8199, 0.4692], ["O", 0.1255, 0.5277, 0.0588], ["Ti", 0.951, 0.2674, 0.4405], ["O", 0.8433, 0.0927, 0.9896], ["O", 0.953, 0.0976, 0.3785], ["O", 0.732, 0.6553, 0.0185], ["O", 0.8896, 0.8908, 0.8331], ["Ti", 0.7639, 0.6252, 0.1833], ["O", 0.6099, 0.4895, 0.7603], ["Ti", 0.211, 0.3825, 0.026], ["Al", 0.5382, 0.9803, 0.4787], ["Ti", 0.3958, 0.6605, 0.995], ["O", 0.7794, 0.5711, 0.6081], ["O", 0.1063, 0.2028, 0.0384], ["O", 0.5543, 0.8268, 0.4217], ["O", 0.9218, 0.6542, 0.1903], ["O", 0.0912, 0.8991, 0.3843], ["Ti", 0.8596, 0.5729, 0.4612], ["Al", 0.2758, 0.5759, 0.4534], ["O", 0.9804, 0.6664, 0.9087], ["Ti", 0.4589, 0.4273, 0.8727], ["O", 0.4634, 0.0439, 0.3608], ["Al", 0.7015, 0.2233, 0.2488], ["O", 0.8541, 0.3661, 0.7082], ["O", 0.7926, 0.4619, 0.9034], ["O", 0.3985, 0.8662, 0.2163], ["O", 0.2875, 0.7015, 0.5591], ["Ti", 0.9827, 0.9366, 0.6997], ["O", 0.3273, 0.5018, 0.9618], ["O", 0.6752, 0.2409, 0.094], ["O", 0.2671, 0.8566, 0.764], ["Al", 0.643, 0.2325, 0.5086], ["Al", 0.7249, 0.3764, 0.0232], ["O", 0.6098, 0.2416, 0.3644], ["O", 0.2171, 0.9793, 0.9908], ["Al", 0.9263, 0.3944, 0.849], ["O", 0.0822, 0.0537, 0.7211], ["O", 0.1772, 0.4869, 0.5588], ["O", 0.3724, 0.4827, 0.7219], ["O", 0.8966, 0.3289, 0.0407], ["Al", 0.8311, 0.017, 0.323], ["Al", 0.7146, 0.8178, 0.3819], ["Ti", 0.698, 0.7283, 0.647], ["Al", 0.1643, 0.1598, 0.6276], ["Al", 0.368, 0.9681, 0.7053], ["Al", 0.4995, 0.9721, 0.9551], ["O", 0.4323, 0.9037, 0.5813], ["O", 0.9045, 0.954, 0.5625], ["O", 0.8005, 0.1948, 0.5423], ["Ti", 0.3574, 0.202, 0.7982], ["Al", 0.8911, 0.3838, 0.1868], ["O", 0.2316, 0.7125, 0.9586], ["O", 0.5095, 0.6188, 0.8947], ["Ti", 0.8547, 0.7502, 0.9338], ["O", 0.4245, 0.8358, 0.9621], ["O", 0.9549, 0.2392, 0.8365], ["O", 0.2487, 0.3561, 0.1687], ["O", 0.0602, 0.8078, 0.6285], ["O", 0.9119, 0.4186, 0.4678], ["Al", 0.9594, 0.2002, 0.9822], ["Ti", 0.4954, 0.4937, 0.6086], ["O", 0.3101, 0.1017, 0.6688], ["O", 0.1224, 0.7497, 0.1846], ["O", 0.3276, 0.2944, 0.9303], ["Ti", 0.1193, 0.0641, 0.3534], ["O", 0.7575, 0.4617, 0.1515], ["O", 0.6583, 0.9858, 0.9377], ["Ti", 0.9932, 0.8395, 0.1867], ["Ti", 0.4076, 0.0231, 0.2223], ["O", 0.9999, 0.6675, 0.4324], ["O", 0.7379, 0.0689, 0.2139], ["O", 0.8144, 0.0806, 0.7292], ["O", 0.6192, 0.3733, 0.5733], ["O", 0.4868, 0.2881, 0.773], ["O", 0.5155, 0.0503, 0.0917]]}, "run_times": ["r²SCAN and HSE06 on the channel in our DFT code, 2 runs (3 to 12 atoms): 17 to 235 s each on 16 vCPUs (AMD EPYC, Intel Xeon).", "melt, quench and vibrations of the glass with PET-MAD, 6 runs (116 atoms): 2,642 to 3,675 s each on 4 vCPUs (AMD EPYC).", "r²SCAN relaxation of the glass in our DFT code, 6 runs (116 atoms): 158 to 396 s each on 16 vCPUs (AMD EPYC, Intel Xeon).", "levels of the glass in our DFT code, once with HSE06 and twice with dielectric-dependent PBE0, 6 runs (116 atoms): 231 to 496 s each on 16 vCPUs (AMD EPYC, Intel Xeon).", "melt and quench of the film with PET-MAD, 16 runs (166 atoms): 1,756 to 3,753 s each on 4 vCPUs (AMD EPYC, Intel Xeon).", "relaxation of the sheet on the film with PET-MAD and D3, 16 runs (202 atoms): 472 to 1,254 s each on 4 vCPUs (AMD EPYC).", "r²SCAN+rVV10 relaxation of the stack in our DFT code, 16 runs (202 atoms): 132 to 558 s each on 16 vCPUs (AMD EPYC, Intel Xeon)."]}